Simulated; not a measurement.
{"formula": "Pd5SnAs", "space_group": "P4/mmm", "property": "optical response and colour of a metal", "method": {"name": "r²SCAN", "program": "our DFT code", "known_error": "In our tests on 21 metals, its reflectance near 633 nm missed the measured one by 4 percentage points in the median, but by 19 to 28 in copper, TiN and AuAl₂, and in an earlier test by 38 in VN."}, "notes": ["The spectrum is that of independent particles, without local fields or spin–orbit coupling. The free electrons' damping isn't calculated, but taken as 0.1 eV. The transitions between bands are smeared by 0.1 eV, and their lifetimes, which would smooth peaks and dips, are left out.", "A reflectance is a flat surface's at normal incidence, and the colour is that of its mirror reflection in daylight. They and ε are means over polarisations. The film is free-standing and has that mean ε, and the sunlight is AM1.5G. The sphere is far smaller than the wavelength, and a value for a range is a mean over photon energy.", "The lowest plasmon is taken as the first energy at which ε₁ rises through zero with an ε₂ under 2, or under 5 if that zero is sharp."], "values": {"unscreened_plasma_energy_of_free_electrons_eV": 4.51, "least_unscreened_plasma_energy_over_polarisations_eV": 4.42, "polarisation_of_plasmon_and_onset": "none, as they are those of the mean ε", "lowest_plasmon_eV": null, "interband_onset_eV": null, "reflectance_percent": {"450 nm": 53, "550 nm": 62, "633 nm": 65, "650 nm": 64}, "permittivity_at_633_nm": {"ε1": -8.5, "ε2": 26}, "interband_ε2": {"0.5 eV": 31, "0.75 eV": 41, "1 eV": 42, "1.25 eV": 26, "1.5 eV": 25, "2 eV": 24, "3 eV": 10, "5 eV": 6.2}, "plasmonic_quality_−ε1/ε2_at_633_nm": 0.33, "colour_CIELAB": {"L*": 83, "a*": -1, "b*": 8, "C*": 8}, "sunlight_absorbed_by_an_opaque_piece_percent": 39, "daylight_through_a_10_nm_film_percent": 22, "width_of_hyperbolic_range_eV": 0.0, "absorption_of_a_small_sphere_in_water_um2_per_um3": {"400 to 700 nm": 18, "700 to 1350 nm": 4.8}, "mean_interband_ε2_from_800_to_2500_nm": 34}, "structure": {"cell": {"a": 4.026, "c": 7.019}, "sites": [["Pd", "1a", 0, 0, 0], ["Pd", "4i", 0, 0.5, 0.2872], ["Sn", "1c", 0.5, 0.5, 0], ["As", "1b", 0, 0, 0.5]], "relaxed_in": "r²SCAN", "starting_structure": "a calculated one, made by putting other elements into a structure from the Materials Project or the Crystallography Open Database and relaxing it with the learned potential PET-OMat"}, "ground_state": {"method": "r²SCAN", "program": "our DFT code", "energy_above_hull_meV_per_atom": 0, "magnetic_order": "none"}, "repeats": [{"of": "a metal's optical spectrum", "report": ["Where the record gives no value, any figure that this repeat has for it isn't a value either.", "Optical spectrum by independent particles, in VASP with r²SCAN, on the structure that r²SCAN relaxed in our DFT code, without local fields or spin–orbit coupling. It takes from our DFT code what the highest bands add to ε₁. The free electrons' damping isn't calculated, but taken as 0.1 eV. VASP smears the transitions by 0.24 eV, against 0.1 in our DFT code, so more of the lowest ones' absorption can show at 0.5 eV.", "The free electrons' plasma energy is 4.41 eV (4.3 across c and 4.6 along c). The mean ε₁ first rises through zero at 1.54 eV, but with an ε₂ of 26 that is too damped to count as a plasmon. The mean ε has no plasmon up to 24 eV.", "The transitions between bands give a mean ε₂ of 37 at 0.5 eV, 41 at 1 eV, 24 at 2 eV, 10 at 3 eV and 6.1 at 5 eV. Up to 8 eV, it has a peak of 44 at 0.8 eV. It is already over 1 at 0.3 eV, the lowest energy that is looked at, so no onset is given.", "At 633 nm (1.96 eV) the mean ε is −6.6 + 25i, so that −ε₁/ε₂ is 0.26, and a flat surface reflects 63%, as a mean over polarisations. By axis it reflects 64% across c and 59% along c, a contrast of 5 points.", "It reflects 54% at 450 nm, 61% at 550 nm and 62% at 650 nm. In daylight that is a lightness L* of 82, with a* = 0 (red is positive and green negative) and b* = 6 (yellow is positive and blue negative), for a chroma of 6.", "An opaque piece absorbs 39% of sunlight (AM1.5G), and a free film 10 nm thick, with its ε averaged over directions, would pass 23% of daylight.", "A sphere of it in water, far smaller than the wavelength, has a cross-section for absorption, in μm² for each μm³, of 18 from 400 to 700 nm and 4.7 from 700 to 1350 nm, as means over photon energy. It has no strong, clear peak between 0.5 and 5 eV, but rises to 64 by 5 eV. The sphere's plasmon needs ε₁ near −3.5 and a small ε₂.", "From 800 to 2500 nm the transitions between bands give a mean ε₂ of 36. Within that range their ε₂ is 37 at 0.5 eV, 43 at 0.75 eV, 41 at 1 eV, 31 at 1.25 eV and 26 at 1.5 eV.", "From 4.43 eV to 5.21 eV, ε₁ is negative for one polarisation and positive for another, and that is the widest of several such stretches. But to count as hyperbolic it has to be larger in size than ε₂ in both, and no such range is 0.05 eV wide. Within that stretch it comes nearest at 4.51 eV, where ε is −0.34 + 6.8i across c and 0.31 + 5.6i along c.", "These values are from the mean of the spectra on several k-meshes, whose plasma energies are 4.3, 4.3 and 4.6 eV."]}], "notes_on_the_results": {"notes": ["The free electrons' plasma energy is 4.51 eV (4.4 across c and 4.7 along c). The mean ε₁ first rises through zero at 1.39 eV, but with an ε₂ of 26 that is too damped to count as a plasmon. The mean ε has no plasmon up to 24 eV.", "Up to 8 eV, the mean ε₂ of the transitions between bands has local peaks of 44 at 0.9 eV and 31 at 1.8 eV. It is already over 1 at 0.3 eV, the lowest energy that is looked at, so no onset is given.", "At 633 nm, depending on the polarisation, it reflects 67% across c and 60% along c, a contrast of 6 points by the unrounded values.", "The absorption of a small sphere of it in water has no strong, clear peak between 0.5 and 5 eV, but rises to 63 μm² per μm³ by 5 eV. The sphere's plasmon needs ε₁ near −3.5 and a small ε₂.", "From 4.36 eV to 5.23 eV, ε₁ is negative for one polarisation and positive for another, and that is the widest of several such stretches. But to count as hyperbolic it has to be larger in size than ε₂ in both, and no such range is 0.05 eV wide. Within that stretch it comes nearest at 4.56 eV, where ε is −0.31 + 6.7i across c and 0.62 + 5.8i along c."]}, "run_times": {"this_property": ["Our DFT code, r²SCAN single point with independent-particle optics (7 atoms, 512 k-points, 123 bands, k·p interpolation between the k-points): 81 s on 4 vCPUs (AMD EPYC)."]}}